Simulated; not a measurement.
{"formula": "CrTa2S6", "space_group": "C2/m", "property": "magnetic ground state among collinear orders", "method": {"name": "r²SCAN+rVV10", "program": "dft", "known_error": "On metals of V to Ni other than oxides and halides in our tests, it told rightly whether a magnet has a net moment or is an antiferromagnet in 82 of 96, made strong magnets' net moments 14% too large on average, and gave moments to 13 of 22 that have no magnetic order. Its competing phases and elements may have used one too. Put on one zero, their energies agreed within 0.13 meV per atom in nine of ten, but about one magnetic run in fifty ended in another state."}, "notes": ["The moments are spins alone, and a site's is that within a sphere whose radius is about 0.4 of its atom's shortest bond.", "The values with spin–orbit coupling rest on a further run, with no atom moved and the spins started along c. All the others leave it out.", "Moments that are too large can reverse the polarisation's sign, as they do in iron.", "In our tests, without rVV10, r²SCAN made most magnetic metals' net moments too large, a few by over half. A weak moment can be several times too large, and even a large one may not be real.", "Without a U, r²SCAN+rVV10 can turn an insulating sulfide or selenide with moments into a metal, as r²SCAN did GaV₄S₈ in our tests, though most such metals had no gap in HSE06 either."], "caution": "Some of these results are doubtful; see the notes after them.", "values": {"magnetic_order": "ferromagnetic", "kind_of_order_is_decided_in_this_method": false, "net_moment_μB_per_formula_unit": 2.53, "magnetisation_T": 0.17, "site_moments_μB": {"Cr": 2.54, "Ta": -0.06}, "spin_polarisation_at_fermi_level_percent": -48, "with_spin_orbit": {"sizes_of_spin_moments_μB": {"Cr": 2.55}, "net_spin_moment_μB_per_formula_unit": 2.63}, "without_it_on_the_same_k_points": {"sizes_of_spin_moments_μB": {"Cr": 2.55}, "net_spin_moment_μB_per_formula_unit": 2.62}, "list_of_orders": [{"order": "parallel spins", "energy_meV_per_magnetic_atom": 0}, {"order": "spins opposed in none of the Cr–Cr pairs at 3.39 Å, all at 7.18 Å and all at 7.90 Å", "energy_meV_per_magnetic_atom": 1.7}, {"order": "spins opposed in none of the Cr–Cr pairs at 3.39 Å, half at 7.18 Å and none at 7.90 Å", "energy_meV_per_magnetic_atom": 11.6}, {"order": "spins opposed in none of the Cr–Cr pairs at 3.39 Å, all at 7.18 Å and none at 7.90 Å", "energy_meV_per_magnetic_atom": 28}, {"order": "spins opposed in all of the Cr–Cr pairs at 3.39 Å, none at 7.18 Å and half at 7.90 Å", "energy_meV_per_magnetic_atom": 49}]}, "structure": {"cell": {"a": 15.433, "b": 3.39, "c": 7.177, "beta": 107.93}, "sites": [["Cr", "2a", 0, 0, 0], ["Ta", "4i", 0.3422, 0, 0.6749], ["S", "4i", 0.1631, 0, 0.0832], ["S", "4i", 0.169, 0, 0.5812], ["S", "4i", 0.5029, 0, 0.7643]], "relaxed_in": "r²SCAN+rVV10", "starting_structure": "a calculated one from the Alexandria database"}, "ground_state": {"method": "r²SCAN+rVV10", "program": "dft", "energy_above_hull_meV_per_atom": 10}, "notes_on_the_results": {"notes": ["By their coarse meshes of k-points, the list's energies can be several meV off.", "The polarisation is averaged over about 0.1 eV, and is negative since it favours the minority spin.", "The magnetic order is undecided, since the lowest states are too close to rank with confidence. One of them has opposed spins and no net moment, and the values are for another.", "This is the lowest state found from 14 collinear starts. The list's distances and energies, per Cr, are from rougher runs with fewer k-points, on the structure relaxed from parallel spins. With the two compared states relaxed and with the full k-points, the best other state lies 1.4 meV per Cr higher. The list leaves out further states, from +28 up."]}}